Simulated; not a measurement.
{"material": "amorphous Sc₀.₉Al₀.₁O₁.₅ on monolayer MoS₂", "family": "amorphous insulators on monolayer channels", "design": {"channel": "MoS2", "host": "Sc", "guest": "Al", "share": 0.1, "nitrogen": 0}, "what": "one periodic stack of amorphous Sc₀.₉Al₀.₁O₁.₅ and monolayer MoS₂, with two interfaces", "formula": "Al5Mo12Sc43H8O76S24", "method": "A stack is periodic, with one perfect trigonal prismatic sheet of 12 formula units between the two faces of a film of the insulator. The film was melted and quenched alone by the learned potential PET-MAD, with every mass set to 25 u, and four hydrogens on each face, which extra anions balance (two H₂O in an oxide). Restraints kept it within 21 Å, the anions apart, and each hydrogen on an anion near its face. That potential, with D3's dispersion, laid the sheet on the film and set the stack's height. Then r²SCAN+rVV10 relaxed its atoms for up to about eight steps at Γ, and r²SCAN at one other k-point lined up the sheet and the film's middle by the potentials at their atoms. The insulator's edges are medians over 6 cells of the glass alone, which PET-MAD quenched and r²SCAN relaxed. They are from PBE0 with 1/ε∞ of exact exchange, in one snapshot of PET-MAD's zero-point and 300 K vibrations. The sheet is cut from the 2H crystal, as r²SCAN+rVV10 relaxes that. Its edges are the free sheet's in HSE06, each moved as spin–orbit coupling moves r²SCAN's. The code is our DFT code, but for the crystal, the spin–orbit shifts and the glass's ε∞, which are VASP's.", "check_against_measurements": {"summary": "This method failed its check, against 20 barriers for holes by photoemission on MoS₂ and WS₂ of one or more layers. A change of insulator was 1.31 eV off (root mean square), where 0.5 was allowed and predicting no change gives 1.28. The values were 1.0 eV off, and the worst, one each of TiO₂ and ZnO, 2.5 eV. Three changes of channel on silica were 0.95 eV off, against 0.57. Six conduction edges by internal photoemission were from 0.4 eV too low to 1.4 eV too high. These figures are from before hydrogen was tethered to the anions in the melt. The channel's gap, which the barrier for electrons subtracts, is unchecked, as are the density, the permittivity and the bonds.", "properties": {}}, "caveats": ["The barriers rest on the dipoles of the film's faces, which the potential and the assumed amount of hydrogen set, and the standard errors leave that out. The potential feels no long-range field, and nothing keeps a film unpolarised. So a stack's barriers are for the film's middle, between faces whose own can differ by 2 eV. An insulator that is grown on a sheet may meet it quite differently, and its screening of the sheet's gap isn't included.", "A stack has a gap if r²SCAN gives it over 0.3 eV at its one k-point. The others are averaged in, and the mean is unsound if they are the majority.", "By our own rule, a cell is partly crystallised if its cations' strongest Bragg peak is over half a perfect crystal's. Glassy ones have 0.15 to 0.4 of it, and some lie between.", "The hybrid's gaps of these glasses can miss those of real films by about 2 eV either way. Silica's is 9.9 eV against a measured 8.9 (Afanas'ev and Stesmans, 2000).", "The quick quench leaves defects in some films, such as molecules of water, or silicon with under four anions."], "this_stack": {"electron_barrier_ev": 2.883, "hole_barrier_ev": 0.986, "r2scan_gap_at_one_k_point_ev": 2.058}, "mean_of_all_stacks": {"electron_barrier_ev": 2.825, "hole_barrier_ev": 1.046, "percent_with_a_gap": 100.0}, "partly_crystallised": false, "strongest_bragg_peak_of_the_cations": 0.337, "closest_pair_across_without_hydrogen": {"atoms": "S–O", "angstrom": 2.99}, "hydrogens_on_no_anion": 0, "quench_ps": 14.7, "structure_from_learned_potential": {"lattice_angstrom": [[11.0, 0.0, 0.0], [-5.5, 9.526, 0.0], [0.0, 0.0, 24.71]], "sites_fractional": [["Mo", 0.1409, 0.6828, 0.0666], ["S", 0.8059, 0.349, 0.0034], ["S", 0.8051, 0.3491, 0.1274], ["Mo", 0.3083, 0.0157, 0.0675], ["S", 0.9746, 0.6838, 0.0038], ["S", 0.9742, 0.6828, 0.1294], ["Mo", 0.1418, 0.1842, 0.0677], ["S", 0.8075, 0.8493, 0.0042], ["S", 0.8074, 0.8495, 0.1294], ["Mo", 0.3063, 0.5149, 0.0669], ["S", 0.9747, 0.1823, 0.0041], ["S", 0.9736, 0.1851, 0.1297], ["Mo", 0.4725, 0.8487, 0.0674], ["S", 0.1415, 0.5167, 0.0035], ["S", 0.1403, 0.5162, 0.1295], ["Mo", 0.4728, 0.348, 0.067], ["S", 0.1417, 0.0169, 0.005], ["S", 0.1416, 0.017, 0.1303], ["Mo", 0.6397, 0.6829, 0.0673], ["S", 0.3066, 0.3487, 0.0041], ["S", 0.3079, 0.3502, 0.1304], ["Mo", 0.8073, 0.0158, 0.0671], ["S", 0.473, 0.6821, 0.0044], ["S", 0.4715, 0.6813, 0.13], ["Mo", 0.6386, 0.1808, 0.0662], ["S", 0.3072, 0.8496, 0.0041], ["S", 0.3057, 0.8487, 0.13], ["Mo", 0.807, 0.5171, 0.0663], ["S", 0.4724, 0.1807, 0.004], ["S", 0.4749, 0.1825, 0.1299], ["Mo", 0.9741, 0.8494, 0.0672], ["S", 0.6399, 0.517, 0.0044], ["S", 0.6395, 0.5164, 0.1297], ["Mo", 0.9742, 0.3503, 0.066], ["S", 0.64, 0.0145, 0.004], ["S", 0.6415, 0.0166, 0.1298], ["Sc", 0.9439, 0.8332, 0.5664], ["O", 0.0728, 0.3566, 0.3274], ["O", 0.6498, 0.7439, 0.233], ["O", 0.3494, 0.0965, 0.2596], ["O", 0.7875, 0.2885, 0.3684], ["O", 0.7919, 0.5121, 0.236], ["O", 0.4959, 0.5158, 0.5818], ["Al", 0.8419, 0.8012, 0.4565], ["Sc", 0.6181, 0.6308, 0.656], ["O", 0.2628, 0.2176, 0.7911], ["Sc", 0.3723, 0.76, 0.5234], ["Sc", 0.3695, 0.6568, 0.6989], ["Sc", 0.8357, 0.413, 0.3011], ["O", 0.6825, 0.3867, 0.5533], ["O", 0.1825, 0.2481, 0.2561], ["O", 0.6756, 0.7649, 0.4364], ["O", 0.1926, 0.5816, 0.7528], ["O", 0.1041, 0.2015, 0.4201], ["O", 0.8032, 0.0776, 0.4127], ["Sc", 0.4067, 0.2682, 0.4648], ["Sc", 0.9582, 0.2734, 0.4045], ["O", 0.1121, 0.9822, 0.5271], ["O", 0.6468, 0.4038, 0.3244], ["Sc", 0.1387, 0.0423, 0.2515], ["Sc", 0.725, 0.4718, 0.729], ["O", 0.8293, 0.0431, 0.7862], ["Sc", 0.1025, 0.6061, 0.603], ["O", 0.5774, 0.808, 0.5368], ["Sc", 0.2734, 0.9568, 0.5402], ["O", 0.468, 0.0483, 0.3444], ["Sc", 0.0531, 0.6617, 0.4328], ["O", 0.9788, 0.3059, 0.7829], ["Sc", 0.6998, 0.4012, 0.4113], ["O", 0.4501, 0.5329, 0.7092], ["O", 0.6342, 0.1056, 0.7129], ["O", 0.6572, 0.2262, 0.8347], ["O", 0.0817, 0.0048, 0.3333], ["O", 0.2715, 0.0706, 0.4308], ["Sc", 0.0792, 0.1397, 0.5015], ["Sc", 0.2854, 0.3879, 0.3122], ["O", 0.9992, 0.284, 0.4955], ["O", 0.094, 0.8092, 0.7635], ["O", 0.3426, 0.8325, 0.7142], ["Sc", 0.1568, 0.5744, 0.3392], ["O", 0.3362, 0.2677, 0.3586], ["O", 0.3488, 0.5912, 0.3427], ["Sc", 0.6632, 0.051, 0.3561], ["Sc", 0.5013, 0.3237, 0.5976], ["Sc", 0.7497, 0.2411, 0.648], ["O", 0.2828, 0.3363, 0.5079], ["O", 0.7461, 0.1162, 0.534], ["Sc", 0.3659, 0.9485, 0.4209], ["O", 0.5272, 0.9032, 0.4189], ["Al", 0.1671, 0.7193, 0.7326], ["O", 0.2203, 0.7901, 0.4768], ["O", 0.5677, 0.2229, 0.4457], ["O", 0.9693, 0.6571, 0.5639], ["Sc", 0.9754, 0.8056, 0.6969], ["O", 0.2436, 0.6608, 0.2626], ["O", 0.1037, 0.5043, 0.4183], ["Sc", 0.665, 0.5803, 0.2672], ["O", 0.0472, 0.6523, 0.6776], ["O", 0.5636, 0.4639, 0.4489], ["O", 0.9352, 0.3803, 0.6038], ["O", 0.5488, 0.7787, 0.6564], ["O", 0.5553, 0.3783, 0.7731], ["O", 0.8641, 0.5039, 0.4623], ["O", 0.3543, 0.113, 0.7094], ["Sc", 0.4703, 0.2529, 0.835], ["O", 0.5981, 0.4162, 0.6671], ["O", 0.9675, 0.5804, 0.3428], ["O", 0.8077, 0.7371, 0.3128], ["O", 0.8346, 0.3684, 0.7165], ["O", 0.3989, 0.6219, 0.4642], ["O", 0.0714, 0.2095, 0.5824], ["O", 0.9488, 0.0164, 0.2339], ["Sc", 0.2196, 0.0199, 0.7681], ["O", 0.4631, 0.8877, 0.2395], ["Sc", 0.6978, 0.9618, 0.4763], ["O", 0.9315, 0.3633, 0.239], ["O", 0.3432, 0.0354, 0.8339], ["Sc", 0.9836, 0.2124, 0.2592], ["Sc", 0.5972, 0.1743, 0.5248], ["Sc", 0.4631, 0.2176, 0.3178], ["O", 0.2178, 0.5254, 0.6486], ["Sc", 0.7694, 0.1938, 0.7743], ["Al", 0.179, 0.1178, 0.3846], ["Sc", 0.5051, 0.723, 0.3933], ["O", 0.2807, 0.8089, 0.5875], ["O", 0.7795, 0.6767, 0.5122], ["Sc", 0.0516, 0.4179, 0.7115], ["Al", 0.8197, 0.5395, 0.5265], ["O", 0.7993, 0.09, 0.296], ["Sc", 0.4652, 0.7024, 0.2661], ["O", 0.7859, 0.8052, 0.6165], ["O", 0.4058, 0.1794, 0.5366], ["O", 0.0711, 0.9253, 0.6317], ["Sc", 0.2705, 0.4139, 0.5927], ["Sc", 0.6893, 0.914, 0.6054], ["Sc", 0.0018, 0.7878, 0.3324], ["Sc", 0.5606, 0.6079, 0.5022], ["O", 0.2206, 0.793, 0.3645], ["Sc", 0.2015, 0.453, 0.4762], ["Sc", 0.0531, 0.1759, 0.773], ["Sc", 0.4496, 0.0177, 0.6784], ["Sc", 0.7844, 0.8958, 0.2809], ["O", 0.116, 0.8438, 0.2629], ["Al", 0.9212, 0.2343, 0.5657], ["O", 0.8801, 0.9506, 0.4984], ["O", 0.0429, 0.0079, 0.729], ["Sc", 0.3121, 0.8998, 0.2853], ["O", 0.3113, 0.2745, 0.6364], ["O", 0.7765, 0.6672, 0.7126], ["O", 0.4879, 0.3473, 0.9], ["O", 0.554, 0.147, 0.6131], ["O", 0.4542, 0.9761, 0.5053], ["Sc", 0.1075, 0.1215, 0.6509], ["Sc", 0.3936, 0.3306, 0.7194], ["O", 0.4578, 0.5029, 0.2697], ["O", 0.5947, 0.8348, 0.3248], ["O", 0.9627, 0.7835, 0.4172], ["O", 0.1169, 0.2727, 0.7031], ["O", 0.8247, 0.1135, 0.6298], ["O", 0.2183, 0.55, 0.5453], ["H", 0.8939, 0.367, 0.204], ["H", 0.8616, 0.5642, 0.2087], ["H", 0.5455, 0.9696, 0.2262], ["H", 0.1917, 0.6479, 0.2296], ["H", 0.7797, 0.9485, 0.7728], ["H", 0.3719, 0.9695, 0.8439], ["H", 0.5099, 0.4349, 0.9162], ["H", 0.7034, 0.2534, 0.8693]]}, "structure_after_r2scan": {"lattice_angstrom": [[11.0, 0.0, 0.0], [-5.5, 9.526, 0.0], [0.0, 0.0, 24.71]], "sites_fractional": [["Mo", 0.1333, 0.7011, 0.0638], ["S", 0.7993, 0.3672, 0.0002], ["S", 0.7983, 0.3672, 0.1253], ["Mo", 0.3006, 0.0341, 0.0646], ["S", 0.9668, 0.7022, 0.0008], ["S", 0.9664, 0.7005, 0.1271], ["Mo", 0.1341, 0.2014, 0.065], ["S", 0.7999, 0.8674, 0.0011], ["S", 0.7991, 0.867, 0.1275], ["Mo", 0.2995, 0.5334, 0.0641], ["S", 0.9674, 0.2001, 0.0012], ["S", 0.9667, 0.2015, 0.1277], ["Mo", 0.4659, 0.8668, 0.0646], ["S", 0.1335, 0.5343, 0.0006], ["S", 0.1327, 0.5341, 0.1271], ["Mo", 0.4664, 0.367, 0.064], ["S", 0.1336, 0.0346, 0.0017], ["S", 0.1343, 0.034, 0.1281], ["Mo", 0.6331, 0.7012, 0.0645], ["S", 0.2995, 0.3667, 0.0011], ["S", 0.3012, 0.3683, 0.1278], ["Mo", 0.8002, 0.0336, 0.0644], ["S", 0.4663, 0.7005, 0.0012], ["S", 0.4653, 0.6997, 0.1277], ["Mo", 0.6321, 0.1998, 0.0635], ["S", 0.3004, 0.868, 0.001], ["S", 0.2992, 0.8668, 0.1276], ["Mo", 0.7997, 0.5349, 0.0636], ["S", 0.4652, 0.1998, 0.0007], ["S", 0.4675, 0.2012, 0.1275], ["Mo", 0.9661, 0.8677, 0.0646], ["S", 0.6328, 0.5351, 0.0013], ["S", 0.6331, 0.534, 0.1274], ["Mo", 0.9666, 0.3674, 0.0636], ["S", 0.6328, 0.0326, 0.001], ["S", 0.6333, 0.0345, 0.1273], ["Sc", 0.9396, 0.8198, 0.5676], ["O", 0.0695, 0.3482, 0.3256], ["O", 0.6476, 0.7333, 0.2322], ["O", 0.3468, 0.0847, 0.256], ["O", 0.786, 0.2786, 0.3677], ["O", 0.8073, 0.5212, 0.2364], ["O", 0.4904, 0.504, 0.5817], ["Al", 0.8419, 0.7908, 0.4556], ["Sc", 0.6196, 0.6282, 0.6552], ["O", 0.2761, 0.2362, 0.7898], ["Sc", 0.369, 0.7461, 0.5222], ["Sc", 0.3752, 0.6574, 0.6988], ["Sc", 0.8362, 0.4049, 0.3011], ["O", 0.67, 0.3772, 0.5512], ["O", 0.1794, 0.2388, 0.2551], ["O", 0.6752, 0.7546, 0.4352], ["O", 0.2113, 0.5954, 0.7569], ["O", 0.1047, 0.1923, 0.4181], ["O", 0.8014, 0.0672, 0.4107], ["Sc", 0.4121, 0.2561, 0.4691], ["Sc", 0.9579, 0.2631, 0.4041], ["O", 0.1092, 0.9691, 0.5288], ["O", 0.6478, 0.3943, 0.3218], ["Sc", 0.1366, 0.0328, 0.2513], ["Sc", 0.7372, 0.4745, 0.7253], ["O", 0.8448, 0.0557, 0.7952], ["Sc", 0.1, 0.5939, 0.6046], ["O", 0.5742, 0.7943, 0.5339], ["Sc", 0.2701, 0.9411, 0.5384], ["O", 0.4659, 0.042, 0.343], ["Sc", 0.0497, 0.6478, 0.4326], ["O", 0.9912, 0.3216, 0.7914], ["Sc", 0.6973, 0.3864, 0.4124], ["O", 0.4548, 0.5333, 0.7096], ["O", 0.6565, 0.0972, 0.7199], ["O", 0.6622, 0.233, 0.8412], ["O", 0.0882, 0.9958, 0.333], ["O", 0.2724, 0.0643, 0.4332], ["Sc", 0.0825, 0.1274, 0.5004], ["Sc", 0.2829, 0.3766, 0.3118], ["O", 0.9959, 0.2704, 0.4927], ["O", 0.1147, 0.8221, 0.7656], ["O", 0.3498, 0.834, 0.7089], ["Sc", 0.1575, 0.5655, 0.3393], ["O", 0.3376, 0.2556, 0.3558], ["O", 0.3483, 0.5814, 0.3417], ["Sc", 0.6606, 0.0423, 0.3551], ["Sc", 0.4967, 0.3176, 0.5995], ["Sc", 0.7724, 0.2218, 0.6534], ["O", 0.2847, 0.3231, 0.5062], ["O", 0.7457, 0.0972, 0.5368], ["Sc", 0.366, 0.9395, 0.4201], ["O", 0.5256, 0.8939, 0.4179], ["Al", 0.1811, 0.728, 0.734], ["O", 0.2216, 0.7806, 0.4742], ["O", 0.5701, 0.2089, 0.4491], ["O", 0.9625, 0.6424, 0.5663], ["Sc", 0.9839, 0.813, 0.7029], ["O", 0.2421, 0.6497, 0.2614], ["O", 0.1051, 0.4939, 0.4179], ["Sc", 0.6663, 0.5721, 0.2681], ["O", 0.0493, 0.6433, 0.6833], ["O", 0.5631, 0.4507, 0.4481], ["O", 0.9292, 0.3645, 0.6013], ["O", 0.5496, 0.7759, 0.6544], ["O", 0.5751, 0.3882, 0.7738], ["O", 0.8626, 0.4909, 0.463], ["O", 0.3803, 0.1225, 0.7184], ["Sc", 0.4848, 0.2701, 0.8366], ["O", 0.5991, 0.4157, 0.667], ["O", 0.9673, 0.5709, 0.3439], ["O", 0.8078, 0.7316, 0.3128], ["O", 0.8403, 0.3627, 0.7189], ["O", 0.3972, 0.6096, 0.4633], ["O", 0.0792, 0.2106, 0.5791], ["O", 0.9468, 0.0083, 0.2329], ["Sc", 0.23, 0.0329, 0.772], ["O", 0.464, 0.8784, 0.2387], ["Sc", 0.6977, 0.9503, 0.4747], ["O", 0.9274, 0.3547, 0.2367], ["O", 0.3423, 0.0562, 0.8427], ["Sc", 0.9802, 0.2046, 0.258], ["Sc", 0.5978, 0.161, 0.5303], ["Sc", 0.4632, 0.2095, 0.3133], ["O", 0.217, 0.52, 0.651], ["Sc", 0.7827, 0.2038, 0.7823], ["Al", 0.1839, 0.1101, 0.3845], ["Sc", 0.5038, 0.7126, 0.3931], ["O", 0.2687, 0.79, 0.5845], ["O", 0.7795, 0.6658, 0.5105], ["Sc", 0.0577, 0.432, 0.7195], ["Al", 0.8157, 0.527, 0.5269], ["O", 0.7934, 0.0816, 0.2932], ["Sc", 0.4634, 0.6913, 0.2661], ["O", 0.7705, 0.7864, 0.6096], ["O", 0.4053, 0.1619, 0.5423], ["O", 0.0501, 0.9226, 0.6354], ["Sc", 0.2688, 0.4079, 0.5954], ["Sc", 0.6873, 0.906, 0.6015], ["Sc", 0.0017, 0.7781, 0.3323], ["Sc", 0.561, 0.5977, 0.5023], ["O", 0.222, 0.786, 0.3622], ["Sc", 0.2023, 0.4401, 0.4761], ["Sc", 0.062, 0.188, 0.7765], ["Sc", 0.473, 0.027, 0.686], ["Sc", 0.7811, 0.887, 0.2799], ["O", 0.1119, 0.832, 0.2611], ["Al", 0.9239, 0.224, 0.5624], ["O", 0.8801, 0.9418, 0.4961], ["O", 0.0514, 0.0157, 0.7345], ["Sc", 0.3099, 0.89, 0.2837], ["O", 0.3027, 0.2677, 0.6422], ["O", 0.7838, 0.6696, 0.7109], ["O", 0.4998, 0.379, 0.899], ["O", 0.5778, 0.1407, 0.6186], ["O", 0.4551, 0.9643, 0.5067], ["Sc", 0.0784, 0.1188, 0.6523], ["Sc", 0.4064, 0.334, 0.7205], ["O", 0.4574, 0.4915, 0.27], ["O", 0.5934, 0.8254, 0.3241], ["O", 0.9635, 0.7732, 0.4168], ["O", 0.0855, 0.266, 0.7038], ["O", 0.8481, 0.0954, 0.6303], ["O", 0.215, 0.5359, 0.5456], ["H", 0.8928, 0.368, 0.2026], ["H", 0.8912, 0.5933, 0.2191], ["H", 0.5536, 0.962, 0.233], ["H", 0.1871, 0.634, 0.229], ["H", 0.7935, 0.9619, 0.781], ["H", 0.3607, 0.9882, 0.8593], ["H", 0.5243, 0.4758, 0.8996], ["H", 0.7019, 0.2536, 0.8772]]}, "definitions": "The barrier for holes is the channel's valence edge less the insulator's, and that for electrons is the insulator's conduction edge less the channel's. By our own rule, the glass's valence edge passes over one filled level for every 20 anions, which in oxides usually puts it 0.2 to 0.7 eV under the highest, and with nitrogen can put it further. Its conduction edge passes over up to as many empty levels that are spread over fewer than ten atoms.", "run_times": ["r²SCAN and HSE06 on the channel in our DFT code, 2 runs (3 to 12 atoms): 8 to 30 s each on 16 vCPUs (AMD EPYC, Intel Xeon).", "melt, quench and vibrations of the glass with PET-MAD, 6 runs (105 atoms): 1,690 to 1,758 s each on 4 vCPUs (AMD EPYC).", "r²SCAN relaxation of the glass in our DFT code, 6 runs (105 atoms): 90 to 302 s each on 16 vCPUs (AMD EPYC, Intel Xeon).", "levels of the glass in our DFT code, once with HSE06 and twice with dielectric-dependent PBE0, 6 runs (105 atoms): 228 to 776 s each on 16 vCPUs (AMD EPYC, Intel Xeon).", "melt and quench of the film with PET-MAD, 16 runs (132 atoms): 1,525 to 1,993 s each on 4 vCPUs (AMD EPYC).", "relaxation of the sheet on the film with PET-MAD and D3, 16 runs (168 atoms): 398 to 735 s each on 4 vCPUs (AMD EPYC).", "r²SCAN+rVV10 relaxation of the stack in our DFT code, 16 runs (168 atoms): 62 to 226 s each on 16 vCPUs (AMD EPYC, Intel Xeon)."]}